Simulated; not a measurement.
{"formula": "MnP4O11", "space_group": "P-1", "property": "effective masses", "method": {"name": "r²SCAN+U without spin–orbit coupling or phonons, as the bare bands' conductivity masses, averaged over each edge's carriers at 300 K", "program": "The DFT code and BoltzTraP2 26.3.1"}, "notes": ["A carrier's mass is the harmonic mean over directions.", "The distance to the next band is the least at one k-point, among the states within 0.1 eV of the edge.", "A density-of-states mass is that of one band with both spins which would hold as many carriers.", "The moments are held in their order, which a real crystal may have lost at 300 K. Another order, even of nearly the same energy, can halve or double a heavy mass.", "Values are capped at 50 mₑ. A heavier mass is only rough, and the interpolation's noise can make it far too light.", "These masses can depend strongly on the U, and with the same U two codes differed by a quarter in one of our tests. Real carriers in such a crystal may hop as small polarons, which are left out.", "Coordinates of k are in the reciprocal axes of the conventional cell.", "The remaining notes are on the crystal's structure and ground state.", "In our tests on oxides of divalent Mn or Ni, the gap in r²SCAN with a U was mostly too narrow, by up to 1.8 eV.", "r²SCAN+U can choose the wrong magnetic order, or give one to a crystal that really has none."], "caution": "Some of these results are doubtful; see the notes after them.", "values": {"electron_mass_mₑ": 0.55, "electron_masses_by_direction_mₑ": {"at 15° from [1−10]": 0.54, "at 14° from [110]": 0.55, "at 13° from the normal to the ab plane": 0.56}, "electron_density_of_states_mass_mₑ": 0.48, "effective_density_of_conduction_states_at_300_K_per_cm3": 8.2e+18, "conduction_bottom_at": "Γ", "distance_to_the_next_conduction_band_of_its_spin_eV": 1.18, "distance_to_the_conduction_bottom_of_the_other_spin_eV": 0.01, "hole_mass_mₑ": "over 50", "hole_masses_by_direction_mₑ": {"at 16° from the normal to the ab plane": "over 50", "at 16° from b": "over 50", "at 9° from a": "over 50"}, "hole_density_of_states_mass_mₑ": 17, "effective_density_of_valence_states_at_300_K_per_cm3": 1.8e+21, "valence_top_at": "zone-boundary point k = (0.5, 0.5, −0.5)", "distance_to_the_next_valence_band_of_its_spin_eV": 0.0, "distance_to_the_valence_top_of_the_other_spin_eV": 0.1}, "structure": {"cell": {"a": 9.302, "b": 9.344, "c": 10.799, "alpha": 108.8, "beta": 108.62, "gamma": 90.41}, "sites": [["Mn", "2i", 0.2245, 0.2664, 0.4933], ["Mn", "2i", 0.2556, 0.7671, 0.0214], ["P", "2i", 0.0868, 0.4454, 0.7501], ["P", "2i", 0.1022, 0.2339, 0.9119], ["P", "2i", 0.1055, 0.9114, 0.768], ["P", "2i", 0.2344, 0.5807, 0.3919], ["P", "2i", 0.261, 0.9161, 0.5608], ["P", "2i", 0.4139, 0.0955, 0.2802], ["P", "2i", 0.4327, 0.245, 0.0777], ["P", "2i", 0.4447, 0.5764, 0.2355], ["O", "2i", 0.0277, 0.7542, 0.0394], ["O", "2i", 0.0469, 0.1776, 0.2969], ["O", "2i", 0.0785, 0.335, 0.6138], ["O", "2i", 0.0899, 0.5365, 0.2559], ["O", "2i", 0.0929, 0.0905, 0.7833], ["O", "2i", 0.1422, 0.3677, 0.8688], ["O", "2i", 0.1773, 0.5967, 0.8141], ["O", "2i", 0.1909, 0.8642, 0.654], ["O", "2i", 0.1893, 0.03, 0.5037], ["O", "2i", 0.2134, 0.9143, 0.9032], ["O", "2i", 0.2297, 0.5131, 0.4954], ["O", "2i", 0.2525, 0.2397, 0.0367], ["O", "2i", 0.2584, 0.7614, 0.4427], ["O", "2i", 0.2967, 0.9625, 0.2013], ["O", "2i", 0.3225, 0.6074, 0.124], ["O", "2i", 0.3688, 0.5345, 0.3375], ["O", "2i", 0.388, 0.2316, 0.384], ["O", "2i", 0.4147, 0.3171, 0.6804], ["O", "2i", 0.4336, 0.9698, 0.6467], ["O", "2i", 0.4756, 0.1483, 0.1745], ["O", "2i", 0.4915, 0.1966, 0.9621], ["O", "2i", 0.4975, 0.4121, 0.1751]], "relaxed_in": "r²SCAN+U (U = 1.7 eV on Mn)", "starting_structure": "a measured one from the Crystallography Open Database"}, "ground_state": {"method": "r²SCAN+U", "program": "dft", "energy_above_hull_meV_per_atom": 5, "magnetic_order": "ferrimagnetic", "kind_of_order_is_decided_in_this_method": false}, "notes_on_the_results": {"notes": ["Holes, whose edge lies at the zone-boundary point k = (0.5, 0.5, −0.5): 310 mₑ at 16° from the normal to the ab plane, 800 at 16° from b and 3500 at 9° from a, with a harmonic mean of 630. Their density-of-states mass, that of one band with both spins which would hold as many carriers as all their valleys do, is 17.0 mₑ. At the edge's own wavevector, the next band of its spin lies 0.01 eV lower. Among the states within 0.1 eV of the edge, that vertical distance falls to zero. The other spin's edge lies about 0.10 eV lower.", "HSE06 puts the valence top at zone-boundary point k = (0.5, −0.5, 0), so the holes' masses may differ from these.", "A check of the slopes at some points suggests that the interpolation makes the holes about 8% too heavy.", "The remaining notes are on the crystal's structure and ground state.", "The crystal lies 5 meV per atom above another structure of this formula, a measured one (COD 8104075) in space group P2_1/c.", "The magnetic order is undecided, since the lowest states are too close to rank with confidence. Its opposed Mn moments are equal, as in an antiferromagnet, and it counts as ferrimagnetic only because no symmetry relates their sites."], "on_the_method": {"known_error": "We have no test on magnets or on bands as narrow as its holes', whose masses depend strongly on the functional and the U, and whose real carriers often hop as small polarons."}}, "run_times": {"this_property": ["r²SCAN+U single point with band energies, 6 runs (64 atoms, 48 k-points, spin-polarised): from 51 s (bands at 1 k-point) to 6.2 min (bands at 320 k-points) on 16 vCPUs (AMD EPYC), summing to 23 min.", "BoltzTraP2, band interpolation and Boltzmann transport (64 atoms, 6 bands, 358 irreducible k-points): 4 s on 4 vCPUs (AMD EPYC).", "Together these used 6.3 vCPU-hours."]}}